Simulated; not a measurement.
{"formula": "HfZrIn2", "space_group": "Cmmm", "property": "plasma frequency and Fermi velocity", "method": {"name": "r²SCAN", "program": "The DFT code and BoltzTraP2 26.3.1", "known_error": "In our tests on 28 metals, its plasma frequencies missed the measured ones by 13% in the median and were mostly too high, most of all in the magnets Fe and FeSn, at 1.7 and 2.6 times the measured."}, "notes": ["BoltzTraP2 interpolated the bands from 1024 irreducible k-points. The sums over the Fermi surface are at 300 K, without spin–orbit coupling. The plasma frequency is Drude's, unscreened. All electrons are taken to have one mean free path λ, which isn't calculated. Correlations that make electrons heavier are left out."], "values": {"plasma_frequency_eV": 4.94, "rms_fermi_velocity_1e5_m_per_s": 6.07, "resistivity_times_mean_free_path_1e-16_ohm_m2": 12.8, "lowest_plasma_frequency_eV": 4.15, "highest_plasma_frequency_eV": 5.33, "resistivity_times_mean_free_path_along_best_axis_1e-16_ohm_m2": 11.3, "resistivity_times_mean_free_path_along_worst_axis_1e-16_ohm_m2": 16.9}, "structure": {"cell": {"a": 6.243, "b": 8.874, "c": 3.124}, "sites": [["Hf", "2a", 0, 0, 0], ["Zr", "2b", 0.5, 0, 0], ["In", "4f", 0.25, 0.25, 0.5]], "relaxed_in": "r²SCAN", "starting_structure": "a calculated one from the Alexandria database"}, "ground_state": {"method": "r²SCAN", "program": "dft", "energy_above_hull_meV_per_atom": 3, "magnetic_order": "none"}, "notes_on_the_results": {"notes": ["The plasma frequency is 5.33 eV along c, 5.26 along a and 4.15 along b, with a root mean square of 4.94. On their own k-mesh, these sums have 0.55 states per eV and atom at the Fermi level.", "The resistivity times λ is 11.3 × 10⁻¹⁶ Ω m² along c, 11.6 along a and 16.9 along b, with a harmonic mean of 12.8."]}, "run_times": {"this_property": ["r²SCAN single point with band energies, 4 runs (4 atoms, 540 k-points): from 13 s (bands at 152 k-points) to 20 s (bands at 320 k-points) on 4 vCPUs, summing to 72 s.", "r²SCAN single point with band energies (4 atoms, 540 k-points, bands at 1,024 k-points): 14 s on 16 vCPUs (AMD EPYC).", "BoltzTraP2, band interpolation and Boltzmann transport, 3 runs (4 atoms, 5 bands): from 7 s (152 irreducible k-points) to 10 s (1,024 irreducible k-points) on 4 vCPUs (AMD EPYC), summing to 24 s.", "Together these used 10 vCPU-minutes."]}}